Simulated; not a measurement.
{"formula": "Nb3B3C", "space_group": "Cmcm", "property": "surface energy and work function", "of": {"face": "(0 1 0)", "terminations": ["Nb, with B at 0.73 Å beneath it as cut", "NbC, with NbC at 2.15 Å beneath it as cut"]}, "method": {"name": "r²SCAN on a slab", "program": "dft", "known_error": "In our r²SCAN tests, work functions were 0.2 eV too low on average and up to 0.7 (37 faces of 16 crystals), and five elements' mean surface energies within 21% of measurement; compounds' are untested."}, "notes": ["The surface stress is rough: in our test on one face of a metal, it went from 0.8 to 1.9 N/m with the mesh and the thickness.", "The slab's two sides differ, so its energy and stress are their means, and any pair of numbers is in the order of the terminations.", "The slab is bare and stoichiometric. A learned potential (PET-OMat) chose its cut and starting positions, from which r²SCAN relaxed it, with its middle held. A reconstruction may have been missed, and no other thickness was tried."], "values": {"mean_surface_energy_J_per_m2": 2.32, "work_function_eV": [4.03, 3.15], "mean_tensile_surface_stress_averaged_over_directions_N_per_m": 4.0, "outer_atoms_move_out_from_slab_middle_A": [{"Nb": -0.04}, {"C": 0.01, "Nb": -0.11}]}, "structure": {"cell": {"a": 3.265, "b": 28.697, "c": 3.131}, "sites": [["Nb", "4c", 0, 0.0468, 0.25], ["Nb", "4c", 0, 0.7126, 0.25], ["Nb", "4c", 0, 0.862, 0.25], ["B", "4c", 0, 0.421, 0.25], ["B", "4c", 0, 0.4845, 0.25], ["B", "4c", 0, 0.6124, 0.25], ["C", "4c", 0, 0.7877, 0.25]], "relaxed_in": "r²SCAN", "starting_structure": "a measured one from the Crystallography Open Database", "slab": {"atoms": 14, "thickness_A": 14.3, "surface_cell": {"a": 3.13, "b": 3.27, "gamma": 90.0}}}, "ground_state": {"method": "r²SCAN", "program": "dft", "energy_above_hull_meV_per_atom": 2, "magnetic_order": "none"}, "notes_on_the_results": {"notes": ["The cut breaks 39.1 Nb–Nb (3.11 Å) and 9.8 Nb–C (2.13 Å) bonds per nm², besides 9.8 Nb–B (2.87 Å) contacts, for the two new faces together."]}, "run_times": {"this_property": ["The learned potential PET-OMat, first guess at the structure, which DFT may not use (14 atoms): 9 s on 4 vCPUs (AMD EPYC).", "The learned potential PET-OMat, screening and relaxations of candidate slabs, 4 runs: from 35 s (at most 112 atoms, 1 face) to 2.4 min (at most 112 atoms, 13 faces) on 16 vCPUs, summing to 5.5 min.", "r²SCAN relaxation in a fixed cell, 3 runs (cell with vacuum): from 19 s (14 atoms, 144 k-points, 6 steps) to 67 s (56 atoms, 36 k-points, 7 steps) on 16 vCPUs (AMD EPYC), summing to 2.3 min.", "r²SCAN single point, 6 runs: from 13 s (14 atoms, 306 k-points, cell with vacuum) to 85 s (56 atoms, 68 k-points, cell with vacuum) on 16 vCPUs (AMD EPYC), summing to 4.0 min.", "Together these used 3.2 vCPU-hours.", "These runs were for 3 cuts of its faces together."]}}